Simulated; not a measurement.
{"film": "silicon-rich hydrogenated amorphous silicon nitride (SiN:H) with 13% H", "guest": "Cd", "charge": "0", "method": "Plane-wave PAW DFT in our DFT code, at Γ, in fixed periodic cells with one added atom of the guest. Many starts were proposed by a learned potential, and r²SCAN found every structure here, with a cutoff of 330 eV, coarse grids and a held total spin. Energies are single points at those structures, with a free spin and the program's search for lower electronic states, in r²SCAN, r²SCAN+rVV10 and PBEsol at 570 eV, and in HSE06 and DD-PBE0 at 510 eV. (The cutoffs are smooth, and the program's warnings quote their upper ends, 10% higher.) Another method may prefer another site, spin or path than r²SCAN's. DD-PBE0 is PBE0 with 1/ε∞ of exact exchange, here 0.25. A full shell with a wide gap was tested for a magnetic state only in r²SCAN. There is no spin–orbit coupling, and no thermal or zero-point term. A cell's highest filled and lowest empty Kohn–Sham levels are given where they lie at the guest, shifted for its images, which can put them outside the gap.", "cells": "The film is modelled by 5 periodic cells, with no surface, which were chosen from 12 for a low energy and a wide gap. Each was built from chosen groups, with no dangling bond, by Wooten, Winer and Weaire's bond switching on our own rough springs, at a chosen 2.6 g/cm³, so its chemistry is assumed, and a deposited film has more defects. The learned potential PET-MAD-S 1.6 then relaxed each, with or without a brief anneal, and kept whichever of 50 or more local disturbances lowered it, and r²SCAN+rVV10 relaxed it to zero stress. This record uses 2 of them.", "check_against_measurements": "This film and charge haven't been checked. In the method's main check, which it missed, singly charged ions' barriers in SiO₂ and As₂Se₃ were about a quarter too low. Six looser comparisons were from 56% too low to 31% too high, and four disputed or doubtful measurements were missed by factors of 2 to 9.", "known_errors": "Cells' barriers scatter by a median 21% of their mean. A missed chain leaves a barrier too high, and a missed site too low. Searched twice as hard from another seed, 11 barriers under 2.8 eV moved by a mean of 7% (37% at worst). Higher ones are usually too high: 11 moved by a mean of 12% (39% at worst), mostly downwards. The RPA, at r²SCAN's structures, differed from 113 full shells' barriers by a mean of 4%, and VASP's r²SCAN from 14 barriers by 1%. In cells four times as large, 9 barriers at charge +1 moved by a mean of 1.4%, and 3 other saddles weren't found again. Real films have rarer and deeper traps, and other defects, than a few small cells do.", "film_alone": {"atoms_in_a_cell": {"Si": 52, "N": 56, "H": 16}, "density_g_per_cm3": 2.63, "r²SCAN_permittivity_at_Γ_as_a_median_of_three_cells": {"static": 7.06, "optical": 4.07}, "gap_at_Γ_eV": {"r²SCAN": 2.62, "r²SCAN+rVV10": 2.59, "PBEsol": 2.21, "HSE06": 3.29, "DD-PBE0": 4.03}, "flaws_summed_over_these_cells": {"Si with 3 bonds": 2}}, "definitions": "A cell's barrier is the highest top on the lowest chain of hops found that takes the guest from its lowest site to a site at least 10 Å away, and counts from the lowest site. The search, in r²SCAN, pulled the guest from the low sites in many directions, ran elastic bands between some of them, converged the saddles that mattered, and relaxed to both sides of each. The other methods were run only at the first site and r²SCAN's one or two highest tops, so they can miss their own highest. It's that atom's own barrier, with no field and no other defect. The charge is the whole cell's, and the barrier has no correction for its images. The film's strain energy is that of its atoms as they stand, with the guest taken away, over the untouched film. Its lasting change compares the last site with the first, each emptied and relaxed. Two of the film's atoms count as bonded up to 0.33 Å over their covalent radii's sum, unless both are Si, Ge, B or P and they share two or more N, O or C neighbours. A bond is listed as broken or made only if their distance also changes by over 0.5 Å, and a metal's contacts with metals, Si or Ge aren't listed.", "this_charge's_mean_energy_over_the_stablest_at_mid-gap_eV": {"r²SCAN": 0.0, "HSE06": 0.0}, "mean_barrier_eV": {"r²SCAN": 2.97, "r²SCAN+rVV10": 2.98, "PBEsol": 2.59, "HSE06": 2.91, "DD-PBE0": 2.92}, "methods_spread_percent_of_r²SCAN's": 13, "methods_agree_on_the_cells'_order": true, "rates": {"about": "log₁₀ of the rate a second of such a move, from each method's mean barrier, with an assumed prefactor of 10¹³ a second, no field, and the film and the charge unchanged. An error of 0.2 eV is 1.5 powers of ten at 400 °C.", "100 °C": {"r²SCAN": -27.1, "r²SCAN+rVV10": -27.2, "PBEsol": -22.0, "HSE06": -26.3, "DD-PBE0": -26.4, "r²SCAN's_slowest_and_fastest_cells": [-36.0, -18.3]}, "400 °C": {"r²SCAN": -9.2, "r²SCAN+rVV10": -9.3, "PBEsol": -6.4, "HSE06": -8.8, "DD-PBE0": -8.9, "r²SCAN's_slowest_and_fastest_cells": [-14.2, -4.3]}}, "by_cell": {"cell 1": {"search": "169 pulls and 6 bands met 39 sites and 11 converged saddles, in 6,681 force calls, of which the last 3,805 gained little or nothing.", "barrier_eV": {"r²SCAN": 2.32, "r²SCAN+rVV10": 2.29, "PBEsol": 1.96, "HSE06": 2.42, "DD-PBE0": 2.43}, "r²SCAN": {"lowest_site": {"film's_bonds_changed": "none", "neighbours_Å": "none (the nearest is H at 2.64)", "cell's_moment_μB": 0, "highest_filled_level": {"over_the_film's_valence_edge_eV": 0.33, "share_on_the_guest": 0.54}, "film's_strain_energy_eV": 0.02, "atoms_within_3.6_Å_of_the_guest_xyz": "H -0.75 1.46 -2.07; H -1.56 -1.80 1.33; H -1.53 0.58 2.23; H 1.87 1.45 -2.24; N 2.24 2.43 0.20; H -0.67 0.08 -3.26; N 0.92 -3.21 -0.14; N -1.66 -2.72 -1.04; N 0.66 -2.28 2.66; N 0.79 0.41 3.47; Si -0.99 -2.26 -2.62"}, "highest_top": {"distance_from_the_lowest_site_Å": 8.8, "film's_bonds_changed_since_then": "none", "neighbours_Å": "H 2.16, N 2.51, Si 2.52, N 2.59, N 2.72", "cell's_moment_μB": 0, "highest_filled_level": {"over_the_film's_valence_edge_eV": 0.74, "share_on_the_guest": 0.23}, "film's_strain_energy_eV": 2.28, "atoms_within_3.6_Å_of_the_guest_xyz": "H -2.03 -0.37 0.63; N 1.87 0.74 1.50; Si 0.19 2.11 1.37; N -1.47 -1.06 -1.85; N 0.66 -2.47 -0.93; Si -2.62 -0.31 -0.74; Si 2.91 0.60 0.11; N 2.89 -1.09 -0.33; Si 2.00 -1.70 -1.73; Si -1.01 -2.66 -1.41; N -2.74 1.36 -1.09; N 2.57 1.26 -1.57; N -1.52 2.64 1.27; N 0.31 0.65 -3.33; Si 1.93 0.21 -2.84; Si 2.00 -0.28 2.85; N -1.76 -3.10 0.06"}, "hops": [{"top_eV": 1.28, "neighbours_at_the_top_Å": "H 2.06", "next_site_eV": 0.33, "neighbours_there_Å": "none (the nearest is H at 2.46)", "guest_moves_Å": 5.0, "film's_largest_move_Å": 1.5, "lesser_sites_passed": 2}, {"top_eV": 2.17, "neighbours_at_the_top_Å": "H 1.86, N 2.42, Si 2.52", "next_site_eV": 1.97, "neighbours_there_Å": "H 1.82, N 2.24, Si 2.44, N 2.63", "guest_moves_Å": 2.7, "film's_largest_move_Å": 3.0}, {"top_eV": 2.32, "neighbours_at_the_top_Å": "H 2.16, N 2.51, Si 2.52, N 2.59, N 2.72", "next_site_eV": 1.31, "neighbours_there_Å": "N 2.46, N 2.65, Si 2.72, Si 2.87, Si 2.98", "guest_moves_Å": 3.2, "film's_largest_move_Å": 1.8}], "film's_bonds_changed_at_the_end": "none", "lasting_change_in_the_film_eV": 0.0}}, "cell 2": {"search": "6 paths that a learned potential proposed, 697 pulls (133 of them drawing together atoms of the film that had lost a bond) and 11 bands met 160 sites and 37 converged saddles, in 25,407 force calls, of which the last 14,395 gained little or nothing.", "barrier_eV": {"r²SCAN": 3.63, "r²SCAN+rVV10": 3.67, "PBEsol": 3.22, "HSE06": 3.41, "DD-PBE0": 3.41}, "r²SCAN": {"lowest_site": {"film's_bonds_changed": {"broken": {"N–H": 1}}, "neighbours_Å": "H 1.64, N 2.06", "cell's_moment_μB": 0, "film's_strain_energy_eV": 4.89, "atoms_within_3.6_Å_of_the_guest_xyz": "H -0.36 -0.04 -1.60; N 0.80 0.59 1.80; H -0.72 -2.21 0.49; H 1.68 -2.12 0.38; N -2.82 0.31 0.71; H 0.11 1.64 -2.47; N 1.63 2.50 -0.04; Si 1.39 2.17 1.62; H 2.36 1.98 -0.51; H 2.74 -0.38 -1.76; N -1.49 2.67 1.26; Si 0.54 -0.10 3.29; Si -3.11 0.69 -1.00"}, "highest_top": {"distance_from_the_lowest_site_Å": 9.0, "film's_bonds_changed_since_then": {"broken": {"Si–N": 1}, "made": {"N–H": 1}}, "neighbours_Å": "N 2.07, N 2.19, Si 2.19", "cell's_moment_μB": 0, "highest_filled_level": {"over_the_film's_valence_edge_eV": 0.2, "share_on_the_guest": 0.21}, "film's_strain_energy_eV": 4.59, "atoms_within_3.6_Å_of_the_guest_xyz": "N 1.69 0.23 1.18; N 0.63 1.90 -0.89; Si -1.98 -0.91 0.21; Si 1.83 1.68 0.39; H 0.43 -1.52 -2.17; Si 2.20 -1.36 1.07; N -1.54 -2.24 -0.82; N -2.87 0.36 -0.62; N 1.50 -2.60 0.00; Si -0.80 2.94 -0.47; N -1.30 2.55 1.21; Si -0.08 -3.12 -0.47; Si 1.02 1.78 -2.61"}, "hops": [{"top_eV": 1.62, "neighbours_at_the_top_Å": "H 1.69, H 2.32, N 2.62, N 2.69", "next_site_eV": 0.08, "neighbours_there_Å": "none (the nearest is H at 2.39)", "guest_moves_Å": 1.3, "film's_largest_move_Å": 2.8}, {"top_eV": 2.1, "neighbours_at_the_top_Å": "Si 2.43, Si 2.45, N 2.68, Si 2.70, Si 2.89, Si 2.90", "next_site_eV": 0.99, "neighbours_there_Å": "H 2.18, N 2.33, Si 2.56", "guest_moves_Å": 6.7, "film's_largest_move_Å": 1.8, "lesser_sites_passed": 2}, {"top_eV": 2.05, "neighbours_at_the_top_Å": "H 2.22, N 2.32, Si 2.62", "next_site_eV": 0.31, "neighbours_there_Å": "H 2.31, H 2.32, Si 2.85", "guest_moves_Å": 1.4, "film's_largest_move_Å": 1.9}, {"top_eV": 2.42, "neighbours_at_the_top_Å": "H 1.77, H 1.98, N 2.01, N 2.71", "next_site_eV": 1.53, "neighbours_there_Å": "N 2.18, N 2.24, Si 2.33, Si 2.99, Si 3.13", "guest_moves_Å": 3.9, "film's_largest_move_Å": 1.5, "lesser_sites_passed": 1}, {"top_eV": 2.38, "neighbours_at_the_top_Å": "H 1.78, H 1.94, N 2.02", "next_site_eV": 0.44, "neighbours_there_Å": "H 2.30, H 2.31, Si 2.78", "guest_moves_Å": 3.8, "film's_largest_move_Å": 1.8, "lesser_sites_passed": 1}, {"top_eV": 3.63, "neighbours_at_the_top_Å": "N 2.07, N 2.19, Si 2.19", "next_site_eV": 1.39, "neighbours_there_Å": "N 2.17, Si 2.56, N 2.62, N 2.68, Si 2.90, Si 2.95, Si 3.07, Si 3.13", "guest_moves_Å": 9.2, "film's_largest_move_Å": 1.9, "lesser_sites_passed": 3}], "film's_bonds_changed_at_the_end": {"broken": {"Si–N": 1}, "made": {"N–H": 1}}, "lasting_change_in_the_film_eV": -2.26}}}, "run_times": ["further relaxations at one charge, in r²SCAN at the searches' cutoff, in our DFT code, 2 runs (125 atoms): 69 to 72 s each on one H100.", "a stretch of the search for hops, in r²SCAN at the searches' cutoff, in our DFT code, 4 runs (125 atoms): 412 to 1,486 s each on one H100.", "single points in r²SCAN, with the search for lower states, in our DFT code, 6 runs (124 to 125 atoms): 83 to 401 s each on 8 vCPUs (AMD EPYC 9755).", "single points in r²SCAN, then r²SCAN+rVV10, then PBEsol, with the search for lower states, in our DFT code, 5 runs (125 atoms): 74 to 113 s each on 8 vCPUs (AMD EPYC 9755).", "single points in HSE06, then DD-PBE0, with the search for lower states, in our DFT code, 5 runs (125 atoms): 14 to 26 s each on one H100.", "relaxations of the film with the guest taken out, in r²SCAN at the searches' cutoff, in our DFT code, 2 runs (124 atoms): 199 to 295 s each on 4 vCPUs (AMD EPYC 9755).", "searches for saddles and their ends with a learned potential, and not DFT, 2 runs (125 atoms): 363 to 395 s each on one shared H100.", "saddles from proposed paths, in r²SCAN at the searches' cutoff, in our DFT code (125 atoms): 75 s on one H100.", "bands that could complete a lower chain, in r²SCAN at the searches' cutoff, in our DFT code (125 atoms): 19 s on one H100."]}